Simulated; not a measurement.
{"formula": "CsMnSe2", "space_group": "C2/c", "property": "effective masses", "method": {"name": "r²SCAN+rVV10 without spin–orbit coupling or phonons, as the bare bands' conductivity masses, averaged over each edge's carriers at 300 K", "program": "The DFT code and BoltzTraP2 26.3.1", "known_error": "We have no test on magnets, whose masses depend strongly on the functional."}, "notes": ["A carrier's mass is the harmonic mean over directions.", "The distance to the next band is the least at one k-point, among the states within 0.1 eV of the edge.", "The masses are averaged over magnetic domains.", "The moments are held in their order, which a real crystal may have lost at 300 K. Another order, even of nearly the same energy, can halve or double a heavy mass.", "The remaining notes are on the crystal's structure and ground state.", "Without a U, the gap in r²SCAN+rVV10 of a compound with moments on an open d shell can be several times too narrow.", "r²SCAN+rVV10 can choose the wrong magnetic order, or give one to a crystal that really has none."], "caution": "Some of these results are doubtful; see the notes after them.", "structure": {"cell": {"a": 6.889, "b": 13.357, "c": 6.249, "beta": 116.54}, "sites": [["Cs", "4e", 0, 0.1426, 0.25], ["Mn", "4e", 0, 0.5006, 0.25], ["Se", "8f", 0.149, 0.3829, 0.0751]], "relaxed_in": "r²SCAN+rVV10", "starting_structure": "a calculated one from the Alexandria database"}, "values": {"electron_mass_mₑ": 2.2, "electron_masses_by_direction_mₑ": {"along c": 0.78, "along b": 20, "normal to the bc plane": 24}, "electron_density_of_states_mass_mₑ": 4.6, "effective_density_of_conduction_states_at_300_K_per_cm3": 2.4e+20, "distance_to_the_next_conduction_band_of_its_spin_eV": 0.02, "hole_mass_mₑ": 1.9, "hole_masses_by_direction_mₑ": {"at 2° from c": 0.87, "along b": 4.1, "at 2° from the normal to the bc plane": 4.4}, "hole_density_of_states_mass_mₑ": 3.4, "effective_density_of_valence_states_at_300_K_per_cm3": 1.5e+20, "distance_to_the_next_valence_band_of_its_spin_eV": 0.04}, "ground_state": {"method": "r²SCAN+rVV10", "program": "dft", "energy_above_hull_meV_per_atom": 63, "magnetic_order": "antiferromagnetic"}, "notes_on_the_results": {"notes": ["The gap of these bands, 0.47 eV, is well under HSE06's, 1.09, but HSE06 can overstate the gaps of such compounds, so either may be the nearer.", "The real crystal may be a metal, without these band edges.", "The magnetic cell is twice as large as the crystal's primitive cell. That folds the bands, so the next band can be the same one, brought from another wavevector.", "The remaining notes are on the crystal's structure and ground state.", "The crystal's relaxation moved far from the starting structure."]}, "run_times": {"this_property": ["r²SCAN+rVV10 single point with band energies, 6 runs (16 atoms, 90 k-points, spin-polarised): from 20 s (bands at 1 k-point) to 1.9 min (bands at 320 k-points) on 16 vCPUs, summing to 8.4 min.", "BoltzTraP2, band interpolation and Boltzmann transport (16 atoms, 12 bands, 568 irreducible k-points): 7 s on 4 vCPUs (Intel Xeon).", "Together these used 2.2 vCPU-hours."]}}